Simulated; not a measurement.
{"step": "acac* + N2H4* → Hacac* + NH2NH*", "abbreviations": {"Hacac": "acetylacetone (enol), C5H8O2", "acac": "acetylacetonate, C5H7O2"}, "face": "Rh(100)", "about": "Part of a network of reactions for the thermal atomic layer deposition of Rh on itself. The slab was cut from the crystal at rev-vdW-DF2's lattice (a = 3.811 Å), and is 7.6 Å thick, with its lowest 60% of atoms held. In rev-vdW-DF2 its surface energy is 14% above that of the lowest face that was tried, (111). In rev-vdW-DF2's tests of this slab with Cl, CO and an adatom, a finer k-mesh than the energies' moved an energy of adsorption by up to 0.01 eV (0.6%), a wider cell (where the site was the same) by 0.007 eV (0.4%), and more held layers by 0.02 eV (1.1%), where the percentages are of those energies' mean size.", "method": "Plane-wave PAW DFT in our DFT code. rev-vdW-DF2 made the structures and vibrations, from starts that learned potentials proposed, and r²SCAN+rVV10, optB88-vdW and RPBE are single points on those structures. optB88-vdW is close kin to rev-vdW-DF2, so their agreement shows little, and RPBE has no dispersion, so it binds large fragments too weakly. A star marks what is adsorbed. Each fragment is alone in its cell on a clean face, where a film that grows is crowded and rough. Energies are electronic, with no zero-point energy unless they say so. The slab is Rh80, with its lowest 48 atoms held, in a cell of 1.16 nm² by 25 Å, with a dipole correction. Its k-mesh is 2×2 shifted for structures and 3×3 for energies, which are extrapolated from a Gaussian smearing of 0.2 eV. Each energy had a search for lower electronic states. rev-vdW-DF2's also tested for a magnet, and the other methods have spin only where it found one. Wavenumbers are with the slab held still, so by the reduced mass the stretch of a bond to one of its atoms is too low, by up to about half where that atom is much the lighter. Reactants and products are each at their lowest found, and apart, from runs that aren't among those timed here. Atoms count as bonded within 1.22 times the sum of their covalent radii plus 0.1 Å, and hollows of different stacking aren't told apart.", "search": "The learned potential PET-MAD began 18 scans and 40 guesses with the bonds half made, and refined the lowest, which it also tried at 24 other places. Another learned potential climbed from 32 copies of the lowest tops. DFT tried 4 of the lowest paths, and a lower one may exist. Moves between sites and conformers are taken to be faster than the step. One calculator jumped between all these structures, which is the likely cause of any warning on its trajectory's energy.", "known_errors": ["Against 15 barriers of small molecules on Ru, Rh, Ir and NiAl, derived from measurements (three are those of functionals that match molecular beams, one of them RPBE), the mean absolute error was 0.41 eV (46% of the mean size) in rev-vdW-DF2, 0.50 (55%) in r²SCAN+rVV10, 0.35 (39%) in optB88-vdW and 0.16 (18%) in RPBE. On average rev-vdW-DF2 put the 7 from the gas 0.56 eV (77%) too low, the 5 splittings on the surface 0.29 eV (31%) too low and the 3 recombinations 0.28 eV (22%) too high. In rev-vdW-DF2, 29 differences between them of over 0.2 eV (0.87 on average) were 58% off, and 86% had the right sign. So rev-vdW-DF2 missed our pass mark (0.2 eV and 25%, with differences under 50% off and 85% right in sign). RPBE met it. Trends between faces are barely tested. No measured case had a halogen, a precursor or a large ligand, or was on Mo or a silicide.", "A random 162 steps were searched again on PET-MAD alone, about three times as hard and from another seed. In rev-vdW-DF2 its top was over 0.1 eV lower (about 14% of a typical barrier) in 24, and that much higher in 11. Only 10 of the lower ones were converged saddles that lead to the products, and those were at most 0.5 eV lower.", "As a test of the program alone, VASP made r²SCAN+rVV10 single points on the same structures for 1099 steps of smaller fragments without spin. Its barriers differed from our DFT code's by a mean 0.004 eV (0.6% of their mean size), and by at most 0.03."], "outcome": "The top is a saddle that was converged on DFT's forces, with a negative curvature along its mode. DFT relaxations from its two sides gave the structures before and after it. Those could stop at 0.05 eV/Å, so either may be a shelf and no true minimum.", "top_above_the_reactants_eV": {"rev-vdW-DF2": 0.39, "r²SCAN+rVV10": 0.42, "optB88-vdW": 0.39, "RPBE": 0.57, "range": "0.18 eV, 41% of their mean size (0.03 eV without RPBE)"}, "reaction_energy_eV": {"rev-vdW-DF2": -0.42, "r²SCAN+rVV10": -0.47, "optB88-vdW": -0.37, "RPBE": -0.22, "range": "0.25 eV, 68% of their mean size (0.10 eV without RPBE)", "signs": "agree"}, "rates": {"about": "By transition-state theory, at kT/h over the highest in free energy of the top and the two sides, with no tunnelling, diffusion or count of equivalent paths. Where two fragments meet, a constant is per site, and is to be multiplied by both coverages. The adsorbate's atoms vibrate harmonically on a rigid slab, with imaginary modes and those under 50 cm⁻¹ raised to that, which understates the entropy of what is loosely bound.", "°C": [200, 300, 400], "forward": {"rev-vdW-DF2_zero_point_change_to_the_top_eV": -0.11, "rev-vdW-DF2_prefactor_over_the_top_at_300_°C_per_s": "8.7e+11", "log10_rate_constant_per_s": {"rev-vdW-DF2": [8.9, 9.4, 9.8], "r²SCAN+rVV10": [8.6, 9.2, 9.6], "optB88-vdW": [8.9, 9.5, 9.8], "RPBE": [7.0, 7.9, 8.5], "range": [1.9, 1.6, 1.3], "range_without_RPBE": [0.3, 0.3, 0.2]}}, "backward": {"rev-vdW-DF2_zero_point_change_to_the_top_eV": -0.08, "rev-vdW-DF2_prefactor_over_the_top_at_300_°C_per_s": "8.4e+12", "log10_rate_constant_per_s": {"rev-vdW-DF2": [5.1, 6.5, 7.5], "r²SCAN+rVV10": [4.2, 5.8, 6.9], "optB88-vdW": [5.6, 6.9, 7.8], "RPBE": [5.2, 6.6, 7.6], "range": [1.4, 1.1, 0.9], "range_without_RPBE": [1.4, 1.1, 0.9]}}}, "in_rev-vdW-DF2": {"apart": {"acac*": "C to 1 Rh (×2); O to 1 Rh (×2); C to 2 Rh", "N2H4*": "N to 1 Rh (×2)", "Hacac*": "C to 1 Rh (×2); O to 1 Rh (×2); C to 2 Rh", "NH2NH*": "N to 2 Rh; N to 1 Rh"}, "along_the_path": {"before": {"eV_against_the_top_on_the_structures_mesh": -0.76, "parting_N18–H19_Å": 1.04, "forming_O14–H19_Å": 1.89, "bonded": "C to 1 Rh (×2); O to 1 Rh (×2); C to 2 Rh; N to 1 Rh (×2)"}, "top": {"eV_against_the_top_on_the_structures_mesh": 0.0, "parting_N18–H19_Å": 1.59, "forming_O14–H19_Å": 1.09, "bonded": "C to 1 Rh (×2); O to 1 Rh (×2); C to 2 Rh; N to 1 Rh (×2)"}, "after": {"eV_against_the_top_on_the_structures_mesh": -0.35, "parting_N18–H19_Å": 3.1, "forming_O14–H19_Å": 1.04, "bonded": "C to 1 Rh (×2); O to 1 Rh (×2); C to 2 Rh; N to 1 Rh (×2)"}}, "at_the_top": {"bonds_to_the_slab_Å": {"C5–Rh(s)": [2.19], "O6–Rh(s)": [2.03], "C7–Rh(s)": [2.41, 2.41], "C9–Rh(s)": [2.14], "O14–Rh(s)": [2.13], "N15–Rh(s)": [2.12], "N18–Rh(s)": [2.12]}, "own_bonds_Å": {"C1–C5": 1.51, "C5–O6": 1.34, "C5–C7": 1.46, "C7–C9": 1.45, "C9–C10": 1.51, "C9–O14": 1.41, "N15–N18": 1.45}, "bader_charge_e": -0.65, "bader_charges_e": {"C1": 0.02, "C5": 0.56, "O6": -1.05, "C7": -0.11, "C9": 0.42, "C10": 0.04, "O14": -1.08, "N15": -0.67, "N18": -0.66}, "work_function_eV": {"clean": 5.37, "with_it": 4.03}, "d_band_centre_of_the_bonded_atoms_when_clean_eV": -1.69, "largest_move_of_a_slab_atom_Å": 0.14, "wavenumbers_cm-1": "563i 70 116 127 160 175 188 214 226 232 250 264 295 311 339 368 387 431 460 491 548 592 625 634 696 795 834 855 894 942 982 989 1002 1058 1081 1092 1157 1190 1214 1237 1336 1345 1348 1381 1402 1403 1414 1417 1534 1975 2890 2890 2940 2942 3017 3022 3059 3243 3311 3379", "structure_Å": "C1 0.00 0.00 2.94; H2 -1.10 0.02 2.95; H3 0.37 0.09 3.98; H4 0.34 -0.97 2.55; C5 0.58 1.12 2.10; O6 1.92 1.09 1.99; C7 -0.11 2.41 2.10; H8 -1.11 2.39 2.53; C9 0.50 3.73 2.10; C10 -0.13 4.80 2.96; H11 0.23 4.70 4.00; H12 -1.22 4.73 2.95; H13 0.17 5.80 2.60; O14 1.89 3.93 2.03; N15 4.66 1.66 2.07; H16 5.50 1.50 2.62; H17 3.86 1.13 2.44; N18 4.30 3.07 2.01; H19 2.74 3.29 2.24; H20 4.88 3.57 2.70; Rh(s) -0.34 1.05 0.12; Rh(s) 2.33 1.04 0.01; Rh(s) -0.35 3.79 0.14; Rh(s) 2.33 3.83 -0.04; Rh(s) 5.06 1.04 0.09; Rh(s) 4.99 3.75 0.13"}}, "notes_on_the_results": {"doubts": ["The minimum just before the top, with the reactants side by side, lies 0.36 eV below them apart, so the barrier from there is that much higher."]}, "run_times": ["a search for a fragment's poses with the learned potential PET-MAD (94 atoms): 779 s on 16 vCPUs (AMD EPYC).", "a search for a step's saddles with the learned potential PET-MAD (100 atoms): 1,214 s on 16 vCPUs (Intel Xeon).", "rev-vdW-DF2 search for a saddle and its ends in our DFT code, with the learned potential PET-MAD choosing the steps, 2 runs (100 atoms): 904 to 1,052 s each on 16 vCPUs (AMD EPYC, Intel Xeon).", "rev-vdW-DF2 relaxation of a slab in our DFT code (80 atoms): 67 s on 16 vCPUs (Intel Xeon).", "rev-vdW-DF2 single point on a slab in our DFT code, with a search for lower electronic states, 3 runs (80 to 100 atoms): 36 to 509 s each on 16 vCPUs (AMD EPYC).", "r²SCAN+rVV10 single point on a slab in our DFT code, with a search for lower electronic states, 2 runs (80 to 100 atoms): 157 to 328 s each on 16 vCPUs (AMD EPYC).", "optB88-vdW single point on a slab in our DFT code, with a search for lower electronic states, 2 runs (80 to 100 atoms): 129 to 213 s each on 16 vCPUs (Intel Xeon).", "RPBE single point on a slab in our DFT code, with a search for lower electronic states, 2 runs (80 to 100 atoms): 148 to 153 s each on 16 vCPUs (Intel Xeon).", "searches for saddles and their ends with a learned potential, and not DFT (100 atoms): 19 s on one shared H100.", "rev-vdW-DF2 force constants of an adsorbate by finite differences in our DFT code, 4 runs (100 atoms): 610 to 1,982 s each on 16 vCPUs (AMD EPYC, Intel Xeon)."]}